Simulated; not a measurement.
{"formula": "Dy(SeO3)Cl", "space_group": "Pnma", "property": "large polarons", "method": {"name": "r²SCAN, by Fröhlich's model and Feynman's solution of it, from the band masses, the Born charges and the vibrations at Γ", "program": "our DFT code", "known_error": "In our tests on six simple semiconductors and halides, the electrons' coupling lay within 20% of the value that follows from measurements in five (listed by Devreese, arXiv:cond-mat/0004497) and was half of it in CuCl (whose measured phonon we took from memory), and holes, edges of d or f bands and compounds of Pb, Bi or Po weren't tested; none of those tests used our PAW files with 4f in the core."}, "notes": ["Spin–orbit coupling is left out. Where an edge is made of the levels of Se, other than s levels, it can change that carrier's mass severalfold, and the other values change with the mass.", "With 4f held in the core, the band edges are those of the other electrons, and the real crystal may have a 4f level between them.", "Masses are in electron masses, at the polar phonons' energy from each band edge, and α is the Fröhlich coupling. The model leaves out short-range forces, which can trap a carrier whatever its α.", "Here k is in the reciprocal vectors of the cell that is given.", "The remaining notes are on the crystal's structure and ground state.", "Dy is calculated as trivalent, with its 4f electrons held in the core, so their moment and levels are left out. Its PAW file is pslibrary's, regenerated with an added f projector that was set by agreement with VASP.", "The gap in r²SCAN is usually too narrow, but the 4f levels that are left out, above all Pr's and Tb's, can really lie inside a wide gap, and make the real one narrower still."], "values": {"electron_frohlich_coupling": null, "electron_polaron_binding_meV": null, "electron_polaron_mass_m_e": null, "hole_frohlich_coupling": 7.21, "hole_polaron_binding_meV": null, "hole_polaron_mass_m_e": null, "mean_longitudinal_polar_phonon_meV": 43}, "structure": {"cell": {"a": 7.286, "b": 6.938, "c": 8.79}, "sites": [["Dy", "4c", 0.1035, 0.25, 0.0385], ["Se", "4c", 0.2113, 0.25, 0.6323], ["Cl", "4c", 0.436, 0.25, 0.1846], ["O", "4c", 0.2504, 0.25, 0.8198], ["O", "8d", 0.1407, 0.573, 0.0691]], "relaxed_in": "r²SCAN", "starting_structure": "a calculated one from the Materials Project"}, "ground_state": {"method": "r²SCAN", "program": "our DFT code", "energy_above_hull_meV_per_atom": 0, "magnetic_order_without_4f_moments": "none"}, "notes_on_the_results": {"notes": ["ε∞ is 3.19 and ε₀ is 8.34, and 1/ε∞ − 1/ε₀, as a mean over directions, is 0.193. The longitudinal polar modes that screen most lie between 14 and 99 meV. One mean stands for them only roughly.", "Electrons, at a point near k = (0, 0.27, 0.25): the conductivity mass is 3.9, and α uses ⟨√m⟩² = 5.3. Summed over the polar modes, α is 8.35, and with a mean phonon of 43 meV the length √(ħ/2mω) is 4.1 Å. The polaron is bound by 447 meV, and its mass is 340. With the band's anisotropy, the coupling adds to the polaron's mass, to first order, as α = 12.54 would in a round band. By direction and band, the masses run from about 1.6 to 33 or more, so one mass stands for them only roughly. The polaron's binding and mass are unsure, since so strongly coupled a carrier may well trap itself and hop, which a large polaron's model doesn't describe. None of these numbers for the electrons counts as a value, since in some directions their band turns back short of the energy at which its mass is fitted, so that the fitted masses jump from one direction to the next.", "Holes, at the zone-boundary point k = (0.5, 0, 0): the conductivity mass is 3.7, and α uses ⟨√m⟩² = 3.9, over 2 bands. Summed over the polar modes, α is 7.21, and with a mean phonon of 43 meV the length √(ħ/2mω) is 4.7 Å. The polaron is bound by 367 meV, and its mass is 76. With the band's anisotropy, the coupling adds to the polaron's mass, to first order, as α = 7.96 would in a round band. The bands' mixing, which is left out, would make the polaron heavier. By direction and band, the masses run from about 1.5 to 8.6 or more, so one mass stands for them only roughly. The polaron's binding and mass count as no value, since so strongly coupled a carrier may well trap itself and hop, which a large polaron's model doesn't describe.", "Each band within 0.12 eV of an edge is calculated out to 0.4 Å⁻¹ from it, and interpolated smoothly between the calculated directions. The conductivity mass is from the carriers' mean squared speed in those bands, by Boltzmann's weights. Their kT is set to two fifths of the phonons' energy, so that a parabolic band's current would be carried at that energy.", "For the coupling and the range of masses, a band is taken as a parabola in each direction, which understates α and the polaron's mass where it flattens further out. Where it doesn't reach the phonons' energy, the parabola is fitted where it comes nearest to that, and is rough. In the coupling, a split-off band counts by its Boltzmann factor at 300 K, or is left out if it's over 0.04 eV away and flat in some direction. A polaron's mass is the conductivity mass times the factor that Feynman's whole solution gives for the ellipsoid that best fits its band."]}, "run_times": {"this_property": ["Our DFT code, r²SCAN DFPT Γ-point phonons, permittivity and Born charges with their ground state (24 atoms, 24 k-points, 96-point k-mesh for the field's response in a reduced basis): 9.2 min on 16 vCPUs (AMD EPYC).", "Our DFT code, r²SCAN single point with band energies, 2 runs (24 atoms, 24 k-points): 16 s (bands at 56 k-points) and 28 s (bands at 204 k-points) on 16 vCPUs (AMD EPYC).", "Our DFT code, r²SCAN single point with band energies (24 atoms, 24 k-points, bands at 1 k-point): 19 s on 4 vCPUs (AMD EPYC).", "Together these used 2.7 vCPU-hours."]}}